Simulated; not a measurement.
{"formula": "BaO", "space_group": "Fm-3m", "property": "Raman spectrum", "method": {"name": "harmonic modes at Γ, from force constants and Born charges by perturbation theory in r²SCAN", "program": "The DFT code, with our own scripts for the modes and their symmetries", "known_error": "In our tests on 40 insulators, half of 110 measured Raman lines were met within 1.4%, and nine in ten within 7%."}, "notes": ["The remaining notes are on the crystal's structure and ground state.", "The gap in r²SCAN is typically 20 to 30% too narrow, by our tests."], "values": {"lines_allowed_by_symmetry": 0, "strongest_line_cm-1": null, "strongest_line_percent_of_area": null, "strongest_line_efficiency_1e-9_per_cm_per_sr": 0, "total_efficiency_1e-9_per_cm_per_sr": 0, "lines": [], "optical_modes_by_where_symmetry_allows_them": {"infrared": "T1u"}, "mean_electronic_permittivity": 3.88}, "measured": ["The measured highest zone-centre phonon that isn't an LO mode is 146 cm⁻¹ (quoted by Rakesh Roshan et al., arXiv:2110.13857, 2021).", "A measured frequency includes anharmonicity, which a harmonic one leaves out, and a mode that the measurement doesn't see can lie higher.", "Measured: electronic permittivity 3.83 (rocksalt).", "Measured: electronic permittivity 4 (298 K).", "Measured: electronic permittivity 3.8 (rock-salt)."], "structure": {"cell": {"a": 5.544}, "sites": [["Ba", "4a", 0, 0, 0], ["O", "4b", 0.5, 0.5, 0.5]], "relaxed_in": "r²SCAN", "starting_structure": "a measured one from the Crystallography Open Database"}, "ground_state": {"method": "r²SCAN", "program": "dft", "energy_above_hull_meV_per_atom": 0, "magnetic_order": "none"}, "notes_on_the_results": {"notes": ["There is no first-order Raman line. Weaker scattering by pairs of phonons isn't calculated.", "A separate calculation of its harmonic spectrum, by frozen waves, found no imaginary mode at its own wavevectors."]}, "run_times": {"this_property": ["r²SCAN DFPT Γ-point phonons, permittivity and Born charges with their ground state (2 atoms, 7×7×7 k-mesh): 7 s on 4 vCPUs (AMD EPYC)."]}}